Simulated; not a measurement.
{"formula": "NSe2", "space_group": "P1", "property": "electric field gradients and quadrupole couplings", "method": {"name": "r²SCAN+rVV10", "program": "dft", "known_error": "In our tests on 74 crystals, 83 quadrupole couplings of various elements lay typically 10% from the measured ones, and within 25% four times in five, though small ones can be far off."}, "notes": ["The gradients are for atoms at rest. Vzz is the tensor's principal value of largest size. A coupling is the size of eQVzz/h, for the isotope's tabulated quadrupole moment Q (Stone, IAEA, INDC(NDS)-0833, 2021). A site's number counts its element's sites in the structure's order.", "The remaining notes are on the crystal's structure and ground state.", "The gap in r²SCAN+rVV10 is typically 20 to 30% too narrow, by our tests."], "caution": "The crystal's structure or ground state is in some doubt; see the notes after the results.", "structure": {"cell": {"a": 4.513, "b": 5.789, "c": 7.069, "alpha": 68.32, "beta": 78.97, "gamma": 90.04}, "sites": [["N", "1a", 0, 0, 0], ["N", "1a", 0.2155, 0.1086, 0.9667], ["Se", "1a", 0.3373, 0.0648, 0.4414], ["Se", "1a", 0.5075, 0.734, 0.6882], ["Se", "1a", 0.6919, 0.4179, 0.2838], ["Se", "1a", 0.8654, 0.5264, 0.5298]], "relaxed_in": "r²SCAN+rVV10", "starting_structure": "a calculated one from the Open Quantum Materials Database"}, "values": {"sites": {"N1": {"Vzz_1e21_V_per_m2": -11.4, "asymmetry": 0.02, "Vzz_axis": "towards a neighbouring N", "isotope": "14N", "quadrupole_coupling_size_MHz": 5.61, "highest_NQR_line_MHz": 4.24}, "N2": {"Vzz_1e21_V_per_m2": -11.4, "asymmetry": 0.02, "Vzz_axis": "towards a neighbouring N", "isotope": "14N", "quadrupole_coupling_size_MHz": 5.65, "highest_NQR_line_MHz": 4.27}, "Se1": {"Vzz_1e21_V_per_m2": -58.4, "asymmetry": 0.46}, "Se2": {"Vzz_1e21_V_per_m2": -54.7, "asymmetry": 0.51}, "Se3": {"Vzz_1e21_V_per_m2": -55.1, "asymmetry": 0.51}, "Se4": {"Vzz_1e21_V_per_m2": -58.6, "asymmetry": 0.45}}}, "ground_state": {"method": "r²SCAN+rVV10", "program": "dft", "energy_above_hull_meV_per_atom": 62, "magnetic_order": "none"}, "notes_on_the_results": {"notes": ["By Löwdin's projections, N1's p orbital along the axis of Vzz holds 1.35 electrons, and the two across it 0.99 each on average; N2's p orbital along the axis of Vzz holds 1.36 electrons, and the two across it 0.99 each on average. These counts move charge from anions to cations, so they compare only between sites with like neighbours, and to about 0.03 electron. In our tests such counts followed large changes of a gradient, but not always those of about 10%.", "The remaining notes are on the crystal's structure and ground state.", "The crystal's relaxation moved far from the starting structure."]}, "run_times": {"this_property": ["r²SCAN+rVV10 single point with electric field gradients (6 atoms, 240 k-points): 11 s on 16 vCPUs (AMD EPYC).", "r²SCAN+rVV10 single point (6 atoms, 240 k-points): 16 s on 16 vCPUs (AMD EPYC).", "Together these used 7.2 vCPU-minutes."]}}